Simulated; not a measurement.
{"formula": "C20H14I2N4O2", "space_group": "P-1", "property": "effective masses", "method": {"name": "r²SCAN+rVV10 without spin–orbit coupling or phonons, as the bare bands' conductivity masses, averaged over each edge's carriers at 300 K", "program": "The DFT code and BoltzTraP2 26.3.1", "known_error": "We have no test on crystals of molecules, whose masses depend strongly on the functional, and whose real carriers often hop as small polarons."}, "notes": ["A carrier's mass is the harmonic mean over directions.", "The distance to the next band is the least at one k-point, among the states within 0.1 eV of the edge.", "Spin–orbit coupling on its heavy atoms can change the masses markedly.", "Values are capped at 50 mₑ. A heavier mass is only rough, and the interpolation's noise can make it far too light.", "Coordinates of k are in the reciprocal axes of the conventional cell.", "The remaining notes are on the crystal's structure and ground state.", "In a crystal of molecules, the gap in r²SCAN+rVV10 was typically 35 to 45% narrower than by G₀W₀ in our tests.", "With spin–orbit coupling a gap in r²SCAN+rVV10 is usually too narrow, so it needn't be nearer the real one than the gap without."], "values": {"electron_mass_mₑ": 2.8, "electron_masses_by_direction_mₑ": {"at 28° from [1−10]": 1.5, "at 2° from [110]": 2.6, "normal to the ab plane": "over 50"}, "electron_density_of_states_mass_mₑ": 3.1, "effective_density_of_conduction_states_at_300_K_per_cm3": 1.4e+20, "conduction_bottom_at": "zone-boundary point k = (0, 0, 0.5)", "distance_to_the_next_conduction_band_eV": 0.23, "hole_mass_mₑ": 2.2, "hole_masses_by_direction_mₑ": {"at 19° from [1−10]": 0.83, "at 7° from [110]": 6.8, "normal to the ab plane": "over 50"}, "hole_density_of_states_mass_mₑ": 5.1, "effective_density_of_valence_states_at_300_K_per_cm3": 2.9e+20, "valence_top_at": "zone-boundary point k = (0.5, 0, 0.5)", "distance_to_the_next_valence_band_eV": 0.0}, "structure": {"cell": {"a": 5.224, "b": 8.311, "c": 11.634, "alpha": 77.99, "beta": 79.19, "gamma": 85.05}, "sites": [["C", "2i", 0.0005, 0.0331, 0.057], ["C", "2i", 0.097, 0.9544, 0.4894], ["C", "2i", 0.2789, 0.5733, 0.884], ["C", "2i", 0.2902, 0.8702, 0.7767], ["C", "2i", 0.3068, 0.8561, 0.4637], ["C", "2i", 0.3614, 0.3478, 0.2715], ["C", "2i", 0.3766, 0.6171, 0.1723], ["C", "2i", 0.3896, 0.4145, 0.9003], ["C", "2i", 0.4041, 0.6959, 0.7966], ["C", "2i", 0.4987, 0.767, 0.4367], ["H", "2i", 0.0968, 0.604, 0.9389], ["H", "2i", 0.1048, 0.8764, 0.7451], ["H", "2i", 0.2567, 0.2564, 0.3411], ["H", "2i", 0.2849, 0.7405, 0.1639], ["H", "2i", 0.3008, 0.3155, 0.9683], ["H", "2i", 0.3935, 0.9561, 0.9215], ["H", "2i", 0.4228, 0.9498, 0.7096], ["O", "2i", 0.2068, 0.0528, 0.0886], ["N", "2i", 0.2387, 0.9348, 0.8862], ["N", "2i", 0.2543, 0.5009, 0.2566], ["I", "2i", 0.1851, 0.3629, 0.6246]], "relaxed_in": "r²SCAN+rVV10", "starting_structure": "a measured one from the Crystallography Open Database"}, "ground_state": {"method": "r²SCAN+rVV10", "program": "dft", "energy_above_hull_meV_per_atom": 408, "magnetic_order": "none"}, "notes_on_the_results": {"notes": ["Electrons, whose edge lies at the zone-boundary point k = (0, 0, 0.5): 1.51 mₑ at 28° from [1−10], 2.61 at 2° from [110] and 99 normal to the ab plane, with a harmonic mean of 2.85. Their density-of-states mass, with all bands and valleys, is 3.14 mₑ. At the edge's own wavevector, the next band lies 0.32 eV higher. Among the states within 0.1 eV of the edge, that vertical distance falls to about 0.23 eV.", "Holes, whose edge lies at the zone-boundary point k = (0.5, 0, 0.5): 0.83 mₑ at 19° from [1−10], 6.76 at 7° from [110] and 190 normal to the ab plane, with a harmonic mean of 2.20. Their density-of-states mass, with all bands and valleys, is 5.08 mₑ. At the edge's own wavevector, the next band lies 0.03 eV lower. Among the states within 0.1 eV of the edge, that vertical distance falls to zero.", "The remaining notes are on the crystal's structure and ground state.", "Its volume ends 7% smaller than in the measured structure from which it began. The calculation leaves out thermal and zero-point expansion."]}, "run_times": {"this_property": ["r²SCAN+rVV10 single point with band energies, 5 runs (42 atoms, 24 k-points): from 20 s (bands at 61 k-points) to 69 s (bands at 320 k-points) on 16 vCPUs (Intel Xeon), summing to 3.6 min.", "BoltzTraP2, band interpolation and Boltzmann transport (42 atoms, 6 bands, 590 irreducible k-points): 5 s on 4 vCPUs (AMD EPYC).", "Together these used 58 vCPU-minutes."]}}